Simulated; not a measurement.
{"formula": "La2SiTe", "space_group": "P6_3/mmc", "property": "optical response and colour of a metal", "method": {"name": "r²SCAN+rVV10", "program": "dft", "known_error": "In our tests on 21 metals, its reflectance near 633 nm missed the measured one by 4 percentage points in the median, but by 19 to 28 in copper, TiN and AuAl₂, and in an earlier test by 38 in VN."}, "notes": ["The spectrum is that of independent particles, without local fields or spin–orbit coupling. The free electrons' damping isn't calculated, but taken as 0.1 eV. The transitions between bands are smeared by 0.1 eV, and their lifetimes, which would smooth peaks and dips, are left out.", "A reflectance is a flat surface's at normal incidence, and the colour is that of its mirror reflection in daylight. They and ε are means over polarisations. The film is free-standing and has that mean ε, and the sunlight is AM1.5G. The sphere is far smaller than the wavelength, and a value for a range is a mean over photon energy. The dip is the lowest clear local minimum from 390 to 750 nm, and its place is only rough.", "r²SCAN+rVV10 misplaces the f levels of La, so the transitions from or to them are unreliable."], "caution": "Some of these results are doubtful; see the notes after them.", "structure": {"cell": {"a": 4.455, "c": 15.307}, "sites": [["La", "4f", "1/3", "2/3", 0.6095], ["Si", "2a", 0, 0, 0], ["Te", "2c", "1/3", "2/3", 0.25]], "relaxed_in": "r²SCAN+rVV10", "starting_structure": "a calculated one from the Alexandria database"}, "values": {"unscreened_plasma_energy_of_free_electrons_eV": null, "polarisation_of_plasmon_and_onset": "none, as they are those of the mean ε", "lowest_plasmon_eV": null, "interband_onset_eV": null, "reflectance_percent": {"450 nm": 37, "550 nm": 28, "633 nm": 31, "650 nm": 32}, "permittivity_at_633_nm": {"ε1": 5.0, "ε2": 7.6}, "dip_in_reflectance": {"wavelength_nm": 580, "reflectance_percent": 27}, "interband_ε2": {"0.5 eV": 12, "0.75 eV": 10, "1 eV": 11, "1.25 eV": 9.6, "1.5 eV": 12, "2 eV": 7.0, "3 eV": 9.0, "5 eV": 8.0}, "colour_CIELAB": {"L*": 61, "a*": 3, "b*": -9, "C*": 10}, "sunlight_absorbed_by_an_opaque_piece_percent": 64, "daylight_through_a_10_nm_film_percent": 52, "width_of_hyperbolic_range_eV": 0.0, "absorption_of_a_small_sphere_in_water_um2_per_um3": {"400 to 700 nm": 12, "700 to 1350 nm": 6.1}, "mean_interband_ε2_from_800_to_2500_nm": 11}, "ground_state": {"method": "r²SCAN+rVV10", "program": "dft", "energy_above_hull_meV_per_atom": 64, "magnetic_order": "none"}, "notes_on_the_results": {"notes": ["In this method it is a semimetal, whose few free carriers depend on how the Fermi level is smeared. Their plasma energy comes out about 0.7 eV (0.8 across c and 0.4 along c), which is too rough to count as a value, and the plasmon gets none either.", "Up to 8 eV, the mean ε₂ of the transitions between bands has local peaks of 10 at 2.8 eV and 9.5 at 4.0 eV. It is already over 1 at 0.3 eV, the lowest energy that is looked at, so no onset is given.", "At 633 nm, depending on the polarisation, it reflects 28% across c and 37% along c, a contrast of 9 points.", "Between 0.5 and 5 eV, a small sphere of it in water absorbs with its most prominent peak at 3.36 eV, where its cross-section for each volume is 26 μm² per μm³ and ε is 1.7 + 7.5i for the polarisation that absorbs most. By 5 eV that cross-section has risen further, to 45. The sphere's plasmon needs ε₁ near −3.5 and a small ε₂.", "From 5.87 eV to 6.32 eV, ε₁ is negative for one polarisation and positive for another. But to count as hyperbolic it has to be larger in size than ε₂ in both, and no such range is 0.05 eV wide. Within that stretch it comes nearest at 6.20 eV, where ε is −2.7 + 7.5i across c and 1.7 + 8.9i along c.", "The remaining notes are on the crystal's structure and ground state.", "The ground state's bands, in r²SCAN+rVV10, touch or overlap only slightly, and that functional can close a real gap."]}, "run_times": {"this_property": ["r²SCAN+rVV10 single point with independent-particle optics (8 atoms, 300 k-points, 162 bands, k·p interpolation between the k-points): 1.9 min on 4 vCPUs (Intel Xeon)."]}}